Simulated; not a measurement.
{"formula": "KAgHfTe3", "space_group": "P2_1/m", "property": "orbital make-up of the electronic states", "method": {"name": "r²SCAN+rVV10, with Löwdin's projections of the states", "program": "our DFT code", "known_error": "In our tests on 61 crystals, our DFT code and VASP agreed within 0.05 eV on a centre and 1 point on a share nine times in ten, but another choice of orbitals often changes a share by 10 to 60% of itself, and typically moves a centre by 0.1 eV, or by 0.3 for an early metal's d and 0.7 for a metal's p."}, "notes": ["Our DFT code projects the states on free atoms' orbitals, made orthogonal by Löwdin's method, and our own script averages over energy, so counts and shares are approximate.", "A shell's centre is the mean energy of the middle 80% of its filled states, over all its element's atoms, and its marks are the means around their 10% and 90% points. Its count includes its share of the bonds, so a formally empty shell has one too.", "Energies are from the valence-band top, and states are counted down to −12 eV, or −17 for K 3p, Hf 5d, Te 5s and Te 5p. A shell may have gaps between its marks, so its centre is a mean and needn't be a level. Weight in a distant band can pull a mark far out, and the centre too.", "The shares of the highest filled and the lowest empty state are means over any states that are degenerate with them. Those within 0.3 eV can differ, since a flatter band nearby can outweigh that state.", "The rest of the states lies in shells that aren't named, such as most elements' outer s, or in no orbital, as between the atoms. Most metals' empty p shells aren't projected on, so their neighbours' counts and shares take in part of that weight.", "These states are calculated without spin–orbit coupling, which would split Hf 5d and Te 5p, and could mix or swap the make-up of the band edges.", "The remaining notes are on the crystal's structure and ground state.", "The ground state's two gaps alone don't show whether spin–orbit coupling has inverted the bands.", "r²SCAN+rVV10 puts Cu's and Ag's filled d levels too high, so such a compound's gap is typically 0.6 to 1.1 eV too narrow, and can close.", "With spin–orbit coupling a gap in r²SCAN+rVV10 is usually too narrow, unless the bands are inverted, so it needn't be nearer the real one than the gap without."], "values": {"filled_shells": {"K 3p": {"electrons_per_atom": 6.0, "centre_eV": -14.53, "lower_mark_eV": -14.6, "upper_mark_eV": -14.5}, "Ag 4d": {"electrons_per_atom": 9.9, "centre_eV": -4.73, "lower_mark_eV": -5.5, "upper_mark_eV": -3.1}, "Hf 5d": {"electrons_per_atom": 2.8, "centre_eV": null, "lower_mark_eV": null, "upper_mark_eV": -1.4}, "Te 5s": {"electrons_per_atom": 1.8, "centre_eV": -11.24, "lower_mark_eV": -11.8, "upper_mark_eV": -8.7}, "Te 5p": {"electrons_per_atom": 4.7, "centre_eV": -2.7, "lower_mark_eV": -4.8, "upper_mark_eV": -1.1}}, "shares_within_0.3_eV_of_the_valence_band_top_percent": {"Te 5p": 76, "Hf 5d": 13, "Ag 4d": 9, "the rest": 2}, "shares_within_0.3_eV_of_the_conduction_band_bottom_percent": {"Hf 5d": 76, "Te 5p": 11, "Te 5s": 1, "Ag 4d": 1, "the rest": 11}, "shares_of_the_highest_filled_state_percent": {"Te 5p": 77, "Hf 5d": 13, "Ag 4d": 9, "the rest": 1}, "shares_of_the_lowest_empty_state_percent": {"Hf 5d": 79, "Te 5p": 8, "Te 5s": 1, "the rest": 11}}, "structure": {"cell": {"a": 8.589, "b": 4.187, "c": 10.738, "beta": 109.72}, "sites": [["K", "2e", 0.258, 0.25, 0.2956], ["Ag", "2e", 0.0721, 0.25, 0.5989], ["Hf", "2e", 0.6948, 0.25, 0.1673], ["Te", "2e", 0.085, 0.25, 0.8602], ["Te", "2e", 0.5578, 0.25, 0.874], ["Te", "2e", 0.7239, 0.25, 0.4373]], "relaxed_in": "r²SCAN+rVV10", "starting_structure": "a calculated one, made by putting other elements into a structure from the Materials Project or the Crystallography Open Database and relaxing it with the learned potential PET-OMat"}, "ground_state": {"method": "r²SCAN+rVV10", "program": "our DFT code", "energy_above_hull_meV_per_atom": 0, "magnetic_order": "none"}, "notes_on_the_results": {"notes": ["Part of Hf 5d lies far down, among the s bands, which pull its lower mark down to −8.6 eV, and can pull its centre too, which comes out at −3.16 eV, so neither is given as a value.", "The highest energy at which K 3p holds most of the states is −14.45 eV, and the next band begins 0.95 eV above that."]}, "run_times": {"this_property": ["Our DFT code, r²SCAN+rVV10 single point with density of states (12 atoms, 84 k-points, 546-point k-mesh for the density of states): 87 s on 16 vCPUs (Intel Xeon)."]}}